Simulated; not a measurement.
{"formula": "Ba5Mg", "space_group": "Cmmm", "property": "magnetic ground state among collinear orders", "method": {"name": "r²SCAN", "program": "dft", "known_error": "On metals with no moment on V to Ni or in an f shell in our tests, it told rightly whether a magnet has a net moment or is an antiferromagnet in 4 of 7, gave moments to 7 of 18 that have no magnetic order, and made weak magnets' moments several times too large. Its competing phases and elements may have used any of our builds. Put on one zero, their energies agreed within 0.13 meV per atom in nine of ten, but about one magnetic run in fifty ended in another state."}, "notes": ["The moments are spins alone, and a site's is that within a sphere whose radius is about 0.4 of its atom's shortest bond.", "A label such as Ba1 counts that element's sites, in the structure's order."], "caution": "Some of these results are doubtful; see the notes after them.", "values": {"magnetic_order": "antiferromagnetic", "kind_of_order_is_decided_in_this_method": true, "net_moment_μB_per_formula_unit": 0.0}, "structure": {"cell": {"a": 4.977, "b": 20.17, "c": 6.713}, "sites": [["Ba", "2a", 0, 0, 0], ["Ba", "4i", 0, 0.3333, 0], ["Ba", "4j", 0, 0.1481, 0.5], ["Mg", "2c", 0.5, 0, 0.5]], "relaxed_in": "r²SCAN", "starting_structure": "a calculated one from the Alexandria database"}, "ground_state": {"method": "r²SCAN", "program": "dft", "energy_above_hull_meV_per_atom": 42}, "notes_on_the_results": {"notes": ["By their coarse meshes of k-points, the list's energies can be several meV off.", "Another structure of this formula, one from Alexandria in space group P4/mmm, lies 34 meV per atom below the crystal.", "Spins are opposed in all of the Ba2–Ba2 pairs at 4.18 Å and in none of the Ba1–Ba1 pairs at 4.98 Å. The spins form (010) layers 3.4 Å apart, three up and three down. DFT often gives a metal weak moments that the real one lacks, so this one's may not be real.", "This is the lowest state found from seven collinear starts. The list's distances and energies, per magnetic atom, are from rougher runs with fewer k-points, on the structure relaxed from parallel spins. With the two compared states relaxed and with the full k-points, this state lies 17.1 meV per magnetic atom below parallel spins. The atoms that count as magnetic here are 3/5 of the Ba."]}}